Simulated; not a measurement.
{"formula": "ScMn6Ge6", "space_group": "Immm", "property": "Bader charges", "method": {"name": "r²SCAN, with Bader's analysis of the density", "program": "our DFT code", "known_error": "In our tests on over 100 crystals, our DFT code's and VASP's mean charges of an element differed by 0.01 e in the median, and by about 0.3 e at most, in perchlorates, where our DFT code's match a calculation with all the electrons."}, "notes": ["Sites are numbered by element in the order of the structure's list, and are given only where an element's atoms differ by 0.05 e or more.", "A Bader charge is not an oxidation state: in a salt it's usually smaller, and in an alloy it also counts how the atoms share the space.", "Our own script averages the atoms' charges, and gives any maximum of the density on a bond between two like atoms of a non-metal or metalloid to those atoms.", "Electrons between the atoms, as in an electride, count as an atom's unless the density has a maximum there.", "The remaining notes are on the crystal's structure and ground state.", "r²SCAN can give a metal moments that are too large, or that the real one lacks, and can choose the wrong order."], "caution": "The crystal's structure or ground state is in some doubt; see the notes after the results.", "values": {"mean_charges_e": {"Sc": 1.54, "Mn": 0.25, "Ge": -0.51}, "charges_of_unlike_sites_e": {"Ge1": -0.46, "Ge2": -0.45, "Ge3": -0.62}, "mean_basin_volumes_Å3": {"Sc": 10.9, "Mn": 11.6, "Ge": 17.2}}, "structure": {"cell": {"a": 5.119, "b": 8.103, "c": 8.856}, "sites": [["Sc", "2a", 0, 0, 0], ["Mn", "4h", 0, 0.2455, 0.5], ["Mn", "8k", 0.25, 0.25, 0.25], ["Ge", "4g", 0, 0.3395, 0], ["Ge", "4i", 0, 0, 0.3312], ["Ge", "4j", 0.5, 0, 0.1617]], "relaxed_in": "r²SCAN", "starting_structure": "a calculated one from the Alexandria database"}, "ground_state": {"method": "r²SCAN", "program": "our DFT code", "energy_above_hull_meV_per_atom": 20, "magnetic_order": "ferromagnetic", "kind_of_order_is_decided_in_this_method": false}, "notes_on_the_results": {"notes": ["The remaining notes are on the crystal's structure and ground state.", "Another structure of this formula, a measured one (COD 1521310) in space group P6/mmm, lies 18 meV per atom below the crystal.", "The magnetic order is undecided, since the lowest states are too close to rank with confidence."]}, "run_times": {"this_property": ["Our DFT code, r²SCAN single point with Bader charges (13 atoms, 576 k-points, spin-polarised): 35 s on 16 vCPUs (AMD EPYC)."]}}